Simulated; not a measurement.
{"formula": "Na2Zn3(SeO3)4", "space_group": "C2/c", "property": "relaxed structure and ground state", "method": {"name": "AM05", "program": "VASP 6.6.1", "in_general": "The crystal is relaxed with density functional theory in VASP, a plane-wave PAW code, using AM05, a GGA functional, with spin. DFT starts from a learned potential's guess (PET-MAD or PET-OMat) where that lies near the starting structure, and from the starting structure too where the guess goes far. A few collinear magnetic orders are tried wherever a moment survives, and the relaxation keeps the starting symmetry unless such an order lowers it. All this is at 0 K, for perfectly ordered crystals, without zero-point energy, spin–orbit coupling, a Hubbard U or long-range dispersion forces. VASP gives the energies, forces and stresses, and our own optimiser moves the atoms and the cell, with the stress corrected for the finite cutoff."}, "values": {"volume_Å3_per_atom": 14.91, "density_g_per_cm3": 3.98, "band_gap_eV": 3.75, "least_direct_gap_eV": 3.76, "magnetic_order": "none"}, "structure": {"cell": {"a": 12.618, "b": 6.704, "c": 14.803, "beta": 89.83}, "sites": [["Na", "8f", 0.1272, 0.1357, 0.465], ["Zn", "4e", 0, 0.2402, 0.25], ["Zn", "8f", 0.0121, 0.3077, 0.8692], ["Se", "8f", 0.1363, 0.3296, 0.0693], ["Se", "8f", 0.1766, 0.0948, 0.7318], ["O", "8f", 0.0312, 0.411, 0.1419], ["O", "8f", 0.0624, 0.2131, 0.9874], ["O", "8f", 0.0933, 0.0928, 0.6397], ["O", "8f", 0.1327, 0.3008, 0.7885], ["O", "8f", 0.1254, 0.1017, 0.2942], ["O", "8f", 0.178, 0.4568, 0.5239]], "relaxed_in": "AM05", "starting_structure": "a measured one from the Crystallography Open Database", "before_relaxation": {"space_group": "C2/c", "cell": {"a": 12.141, "b": 6.731, "c": 14.552, "beta": 90.17}, "sites": [["Na", "8f", 0.1274, 0.1345, 0.463], ["Zn", "4e", 0, 0.2201, 0.25], ["Zn", "8f", 0.005, 0.3173, 0.8678], ["Se", "8f", 0.1392, 0.3296, 0.0681], ["Se", "8f", 0.1821, 0.1061, 0.7315], ["O", "8f", 0.0286, 0.393, 0.1397], ["O", "8f", 0.0703, 0.2133, 0.9828], ["O", "8f", 0.1, 0.0855, 0.6373], ["O", "8f", 0.1248, 0.3113, 0.7776], ["O", "8f", 0.1312, 0.0825, 0.2971], ["O", "8f", 0.1694, 0.4487, 0.5275]]}}, "measured": ["Measured at 293 K: a = 12.141 Å, b = 6.731 Å, c = 14.552 Å and β = 90.17° (Lü et al., Journal of Solid State Chemistry, 2016; COD 1560651). The relaxed volume is 5.3% larger. In the measured cell, the relaxed fractional coordinates put every atom within 0.20 Å of its measured place."], "notes_on_the_results": {"notes": ["Relaxed Na₂Zn₃(SeO₃)₄: space group C2/c, 42 atoms in the primitive cell, 14.91 Å³ per atom, 3.98 g/cm³", "Neighbours: Na has 7 O (6 at 2.41 to 2.64 and 1 at 3.15 Å) [1 more O at 3.54 Å]. Zn1 and Zn2 have 4 O at 1.93 to 2.01 Å [ZnO₄ tetrahedron, angles 93 to 123°]. Se1 and Se2 have 3 O at 1.67 to 1.79 Å [SeO₃ trigonal pyramid]. O1 has 1 Se at 1.79 Å, 2 Zn at 1.97 and 2.01 Å and 1 Na at 3.15 Å. O2 has 1 Se at 1.72 Å, 1 Zn at 1.97 Å (Se–O–Zn 131°) and 2 Na at 2.50 and 2.55 Å. O3 and O5 have 1 Se at 1.72 to 1.73 Å, 1 Zn at 1.95 to 1.97 Å (Se–O–Zn 118 to 119°) and 1 Na at 2.54 to 2.64 Å. O4 has 1 Se at 1.71 Å and 1 Zn at 1.93 Å (Se–O–Zn 125°). O6 has 1 Se at 1.67 Å and 2 Na at 2.41 and 2.54 Å. The shortest Na–Zn distance is 3.23 Å, Na–Se 3.48 Å, Zn–Zn 3.51 Å and Na–Na 3.61 Å.", "Elemental O couldn't be calculated in AM05, so there is no formation energy.", "Magnetism: no moments survive from a start with parallel spins.", "Band gap (AM05): 3.75 eV, indirect, from the zone-boundary point k = (1, 0, 0) to a point near k = (0.83, 0, −0.33). At their nearest, the two edges' k-points lie 0.16 Å⁻¹ apart. The least direct gap is 3.76 eV, at a point near k = (0.93, 0, −0.14). Here k is in the reciprocal axes of the conventional cell."]}, "run_times": {"this_calculation": ["The learned potential PET-MAD, first guess at the structure, which DFT may not use (42 atoms): 13 s on 4 vCPUs (Intel Xeon).", "VASP, AM05 single point, 2 runs (42 atoms): 4.7 min (30 k-points) and 39 min (9 k-points, spin-polarised, light settings) on 32 vCPUs (AMD EPYC).", "The learned potential PET-OMat, finite-difference Hessian to precondition DFT's relaxation (42 atoms): 19 s on 4 vCPUs (AMD EPYC).", "VASP, AM05 relaxation (42 atoms, 9 k-points, 6 steps): 6.1 min on 32 vCPUs (Intel Xeon).", "VASP, AM05 single point with band energies (42 atoms, 16 k-points, bands at 70 k-points): 10 min on 32 vCPUs (Intel Xeon).", "Together these used 32 vCPU-hours."]}}